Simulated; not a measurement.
{"formula": "Ni2Ru", "space_group": "C2/m", "property": "Mössbauer parameters", "of": {"nucleus": "99Ru"}, "method": {"name": "r²SCAN", "program": "dft", "known_error": "In our tests its isomer shifts missed 11 measured ones by 0.06 mm/s on average, of a range of 1.9."}, "notes": ["The parameters are for atoms at rest. Velocities are for the γ ray of 89.4 keV. The coupling is eQVzz, for the excited level's tabulated quadrupole moment Q of +231 mb (Stone, IAEA, INDC(NDS)-0833, 2021).", "The hyperfine field rests on the calculated magnetic order, leaves out its orbital and dipolar parts, which can be as large, and isn't given as a value. In our tests on two oxides, with parallel spins, it was 0.9 and 2.9 times the measured one.", "The isomer shift is against Ru metal, from the density at the nucleus by a straight line that is fitted to the measured shifts of 11 sites. Four of those are complex ions, which we calculated in salts of our own choice. We haven't compared this nucleus's calculated couplings with measured ones.", "The gradients are those of the magnetic state, whose order, uneven filling of the orbitals or slight distortion can give a site a gradient or an asymmetry that the structure's symmetry forbids.", "Where the asymmetry is near 1, the signs and Vzz's axis say little.", "The remaining notes are on the crystal's structure and ground state.", "r²SCAN can give a metal moments that are too large, or that the real one lacks, and can choose the wrong order."], "structure": {"cell": {"a": 8.08, "b": 3.583, "c": 5.081, "beta": 108.68}, "sites": [["Ni", "4i", 0.0011, 0, 0.2599], ["Ni", "4i", 0.3321, 0, 0.4244], ["Ru", "4i", 0.3344, 0, 0.9239]], "relaxed_in": "r²SCAN", "starting_structure": "a calculated one from the Alexandria database"}, "values": {"sites": {"Ru": {"isomer_shift_mm_per_s": 0.06, "quadrupole_coupling_mm_per_s": -0.11, "Vzz_1e21_V_per_m2": -1.37, "asymmetry": 0.92, "Vzz_axis": "at 87° to its shortest bond (to Ru)", "contact_hyperfine_field_T": null}}}, "ground_state": {"method": "r²SCAN", "program": "dft", "energy_above_hull_meV_per_atom": 107, "magnetic_order": "ferromagnetic"}, "notes_on_the_results": {"notes": ["At Ru the calculation gives a contact hyperfine field of −14.2 T, counted as positive along the crystal's net spin moment.", "By Löwdin's projections, Ru's d orbitals hold 7.32 electrons, and dxy + dx²−y² − (dxz + dyz)/2 − dz² is −0.07, with z along the axis of Vzz. These counts move charge from anions to cations, so they compare only between sites with like neighbours, and to about 0.03 electron. A positive imbalance makes Vzz more positive, but uneven p orbitals, which aren't counted, often outweigh it."]}, "run_times": {"this_property": ["r²SCAN single point with electric field gradients, 2 runs (6 atoms, spin-polarised): 37 s (2,800 k-points) and 65 s (5,808 k-points) on 16 vCPUs (AMD EPYC).", "r²SCAN single point (6 atoms, 1,200 k-points, spin-polarised): 61 s on 16 vCPUs (Intel Xeon).", "Together these used 43 vCPU-minutes."]}}